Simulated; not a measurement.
{"property": "capture of carriers at a defect's level", "host": "cuprite Cu₂O", "formula": "Cu2O", "space_group": "Pn-3m", "defect": "an interstitial H", "symbol": "H_i", "level": "(0/-1)", "method": "Every value is calculated by DFT, and not measured, in our plane-wave PAW DFT code. Each is under its method's name: the screened hybrid HSE06; DD-r²SCAN, which is r²SCAN with a share of 1/ε∞ = 0.156 of unscreened exact exchange; the middle-range hybrid HISS; or plain r²SCAN, whose gap is too narrow. The cell has 120 sites, on r²SCAN's lattice, with one mean-value k-point and smooth cutoffs centred on 510 eV (HSE06 and HISS) and 540 eV (DD-r²SCAN and r²SCAN). Each charge's start came from a search of many sites, shapes and spins in r²SCAN and HSE06, on an earlier build. HSE06 relaxed those starts. To find two states that a downhill path joins, one charge's structure is then given the other charge and relaxed. Each method relaxed both states at those spins, and followed each along the line through the minima, with closed shells kept unpolarised. Lower electronic states were searched for at both minima's structures, and not at the other points. The points take a looser SCF tolerance than the default, which moved a test's energy by under 0.2 meV. Where the carrier leaves its orbital on the defect, the difference of the two curves is extended as a straight line. Levels have Kumagai and Oba's correction (Phys. Rev. B 89, 195205), and count from that method's own band edges. The ions beyond the cell are added, as a second vibration that a point charge displaces, to the relaxation energies, Huang–Rhys factors, light, barriers and cross-sections. Cross-sections follow Alkauskas, Yan and Van de Walle (Phys. Rev. B 90, 075202), on each method's anharmonic curves. All take HSE06's electron–phonon coupling with the bands within 26 meV of the edge, uncorrected for the cell's charge, and a point charge's Sommerfeld factor at HSE06's harmonic mean mass. That analysis is by our own code. There is no spin–orbit coupling, dispersion term, vibrational entropy or narrowing of the gap by vibrations.", "lab_check": {"result": "This kind missed most of the marks that were set before it was compared with measurements. Only its levels passed. The figures are HSE06's, mostly for Si, Ge and GaN, and no gate oxide or silicon nitride was checked.", "levels": "Passed in HSE06 and DD-r²SCAN, and missed in the other two. 55 of 57 were found, and missed by 0.13 eV on average (10% of the gap), and by up to 0.67. DD-r²SCAN's missed by 0.13, HISS's by 0.18 and r²SCAN's by 0.28. Differences within a host missed by 0.14 eV, which is 90% of their mean size, though those over 0.2 eV had the right sign in 93% of pairs. The only three in oxides (Ga₂O₃ and ZnO) were all about 0.4 eV too shallow (34 to 71% of their depth). HSE06's gaps of GaN and AlN are 8% too narrow, and the other hybrids' 5 to 16% too wide. Oxides' gaps may be further off.", "relaxation_energies": "Missed. 20 were too large by 0.17 eV on average (53% of the measured mean), as an offset and not a factor, and the other hybrids' were larger still. In GaN about 0.07 eV of that comes from how the measured ones are defined. Changes within a host were good to 28%, and those over 0.1 eV had the right sign in 96% of pairs. Ten phonon energies were 37% too low, largely as they leave out the ions beyond the cell.", "light": "Missed. All 16 energies were too low, by 0.45 eV on average (17%; DD-r²SCAN's missed by 12% and HISS's by 11%) and by up to 1.3 in ZnO, though changes over 0.2 eV within a host all had the right sign. Ten widths in GaN were within 11% on average, but their order was unreliable.", "cross_sections": "Missed badly. 30 of 44 got a value. The 16 that release under three times their relaxation energy were off by a median factor of 10, and by up to 10⁵. The other 14 were off by a median factor of about 6,000, and by up to 10¹⁰ or more, nearly all too low, as were all 7 at attractive centres.", "barriers": "Missed. The cross-sections' own had a value for only 11, which missed by 0.02 eV on average, or as much as their size. Of the 16 classical barriers on the curves, 8 were under 0.1 eV, and the rest were 0.12 to 2.3 eV. So a high barrier or a small cross-section here doesn't show that the real capture is slow."}, "known_error": "A random sample, of 69 levels of 25 defects, was repeated in HSE06 in a cell about twice as large, at one k-point. In gaps over 2 eV the levels moved by 0.3% of the gap on average, the relaxation energies by 1.5% of their mean and the barriers by 5% of theirs. In narrower gaps those were 1.3%, 7% and 27%, the last mostly in a few cases. Cross-sections typically moved under twofold, but at worst by over 10⁵ (in Ge). By the later, fuller set of those repeats, about one in nine distances between the minima, and one in seven Huang–Rhys factors, moved by 10% or more. Searching 26 crossings in all coordinates changed their barriers by about 20% of their mean, and lowered 5 by over 0.1 eV. In a small cell, VASP's HSE06 repeated 172 sums of the two relaxation energies to 0.3% of their mean in the wider gaps, and to 0.5% in the narrower. In one more it ended in another electronic state, and was 55% higher. A barrier that rests on an extended curve is rough. Searching 61 defects again, with three times the random moves, found a lower state at 7 of their 183 stable charges (4%).", "definitions": "Q is the mass-weighted distance along the straight line from the higher charge's minimum (x = 0) to the lower's (x = 1). A charge's relaxation energy is its energy at the other's structure above its own minimum. Its phonon energy is from the cell's curvature along Q about that minimum, and its Huang–Rhys factor counts the phonons in its relaxation. A barrier on the curves is the least classical energy at which the two states meet, with the carrier at its band's edge. Tunnelling or a crossing off the line can make a real activation energy far lower, and a repulsive centre's field adds to it. Marcus's is (released − λ)²/4λ, for the mean relaxation energy λ, where the two are within twofold. A capture is inverted if it releases more than the final charge's relaxation energy. Light's energies are vertical ones, between the level and that band's edge. They're given where they lie in the gap and both charges keep the carrier on the defect, and don't show that it glows. A width is at half height, for a Gaussian. It takes one vibration along the line for all those in the cell, and so is narrower than they would give wherever soft and stiff ones both take part. A cross-section is for direct capture by many phonons alone, into one final structure, and is the coefficient over √(3kT/m), with the density-of-states mass. It leaves out capture through excited or hydrogen-like states, other vibrations, Auger capture and light, so a real one can be far larger. The carrier is taken to be in its band, though many oxides trap holes by themselves. A host's atom between the sites, with an empty site beside it, has sometimes just swung aside by about 1 Å, with its bonds whole. A small v is a vacancy.", "notes_with_values_in_HSE06_unless_they_name_another_method": ["Some of these results are doubtful; see the notes after them."], "band_gap_eV": {"HSE06": 2.03, "DD-r²SCAN": 2.14, "HISS": 2.86, "r²SCAN": 0.79}, "level_above_valence_band_eV": {"HSE06": 0.98, "DD-r²SCAN": 1.01, "HISS": 1.33, "r²SCAN": 0.34}, "distance_between_the_minima_u½Å": {"HSE06": 6.93, "DD-r²SCAN": 6.72, "HISS": 6.08, "r²SCAN": 7.43}, "longest_move_of_an_atom_Å": {"HSE06": 0.84, "DD-r²SCAN": 0.85, "HISS": 0.81, "r²SCAN": 0.91}, "part_of_each_relaxation_energy_from_ions_beyond_the_cell_eV": 0.03, "states": [{"charge": 0, "net_spin_μB": 1, "structure_in_HSE06": "One H lies between the sites, with 1 O at 1.00 Å. Those two atoms are 1.00 Å apart. Of the host's other atoms, these have drawn together: Cu–Cu from 3.00 to 2.46 Å, Cu–Cu from 3.00 to 2.47 Å, Cu–Cu from 3.00 to 2.41 Å, Cu–Cu from 3.00 to 2.47 Å and Cu–Cu from 3.00 to 2.40 Å, and 1 more pairs. Of the host's other atoms, these have drawn apart: Cu–O from 1.84 to 3.38 Å.", "relaxation_energy_eV": {"HSE06": 0.36, "DD-r²SCAN": 0.33, "HISS": 0.5, "r²SCAN": 0.11}, "phonon_energy_meV": {"HSE06": 15, "DD-r²SCAN": 15, "HISS": 17, "r²SCAN": 12}, "Huang_Rhys_factor": {"HSE06": 23.0, "DD-r²SCAN": 20.0, "HISS": 27.0, "r²SCAN": 6.4}}, {"charge": -1, "net_spin_μB": 0, "structure_in_HSE06": "One Cu lies 0.96 Å from a 4-fold site of O, with 1 O at 1.84 Å, 1 H at 2.27 Å and 3 Cu at 2.33 to 2.42 Å. One O lies between the sites, with 1 H at 0.98 Å and 3 Cu at 1.84 to 2.23 Å. One H lies between the sites, with 1 O at 0.98 Å. A 2-fold site of Cu is empty, 1.02 Å from the Cu, 1.08 Å from the O and 1.26 Å from the H. Of the host's other atoms, these have drawn together: Cu–Cu from 3.00 to 2.47 Å, Cu–Cu from 3.00 to 2.48 Å and Cu–Cu from 3.00 to 2.45 Å.", "relaxation_energy_eV": {"HSE06": 0.28, "DD-r²SCAN": 0.25, "HISS": 0.36, "r²SCAN": 0.11}, "phonon_energy_meV": {"HSE06": 15, "DD-r²SCAN": 15, "HISS": 17, "r²SCAN": 14}, "Huang_Rhys_factor": {"HSE06": 17.0, "DD-r²SCAN": 15.0, "HISS": 20.0, "r²SCAN": 5.6}}], "electron_capture": {"reaction": "H_i(0) + e⁻ → H_i(-1)", "centre": "neutral", "energy_released_eV": {"HSE06": 1.05, "DD-r²SCAN": 1.13, "HISS": 1.53, "r²SCAN": 0.46}, "barrier_rests_on_an_extended_curve_in": "r²SCAN", "barrier_on_the_curves_eV": {"HSE06": "not found, as too few points count", "DD-r²SCAN": "not found, as too few points count", "HISS": "over 2.5"}, "Marcus's_barrier_eV": {"HSE06": 0.41, "DD-r²SCAN": 0.61, "HISS": 0.7, "r²SCAN": 0.28}, "emitted_light_eV": {"HSE06": 0.77, "DD-r²SCAN": 0.88, "HISS": 1.16, "r²SCAN": 0.35}, "its_width_at_0_K_eV": {"HSE06": 0.13, "DD-r²SCAN": 0.13, "HISS": 0.15, "r²SCAN": 0.12}, "absorbed_light_that_frees_the_carrier_eV": {"HSE06": 1.41, "DD-r²SCAN": 1.46, "HISS": 2.03, "r²SCAN": 0.56}, "doubts_on_the_cross_section": "In r²SCAN the curves cross close to the minimum at which the coupling was taken, where a coupling that is linear in the move vanishes, so the cross-section may be off tenfold or more, mostly by being too small.", "direct_multiphonon_cross_section_at_300_K_cm²": {"HISS": "under 1e-24", "r²SCAN": 2.2e-21}, "in_HSE06": {"coupling_eV_per_u½Å": 0.0011, "coupling_taken_at": "H_i(0)", "Sommerfeld_factor_at_300_K": 1.0}}, "hole_capture": {"reaction": "H_i(-1) + h⁺ → H_i(0)", "centre": "attractive", "energy_released_eV": {"HSE06": 0.98, "DD-r²SCAN": 1.01, "HISS": 1.33, "r²SCAN": 0.34}, "barrier_rests_on_an_extended_curve_in": "HSE06, DD-r²SCAN and HISS", "barrier_on_the_curves_eV": {"r²SCAN": "not found, as the level stops moving"}, "Marcus's_barrier_eV": {"HSE06": 0.34, "DD-r²SCAN": 0.45, "HISS": 0.47, "r²SCAN": 0.12}, "emitted_light_eV": {"HSE06": 0.62, "DD-r²SCAN": 0.68, "HISS": 0.83, "r²SCAN": 0.23}, "its_width_at_0_K_eV": {"HSE06": 0.14, "DD-r²SCAN": 0.13, "HISS": 0.16}, "absorbed_light_that_frees_the_carrier_eV": {"HSE06": 1.27, "DD-r²SCAN": 1.26, "HISS": 1.69, "r²SCAN": 0.44}, "doubts_on_the_cross_section": "An attractive centre often captures much faster through its hydrogen-like states.", "direct_multiphonon_cross_section_at_300_K_cm²": {"HSE06": 1.1e-20, "DD-r²SCAN": 5.7e-22, "HISS": 1.3e-23}, "its_range_among_the_hybrids_in_decades": 2.9, "in_HSE06": {"coupling_eV_per_u½Å": 0.0043, "coupling_taken_at": "H_i(0)", "Sommerfeld_factor_at_300_K": 16.0, "coefficient_at_300_K_cm³_per_s": 9.3e-14, "cross_section_cm²": {"150 K": 6.1e-21, "450 K": 2.9e-20}, "its_activation_energy_near_300_K_eV": 0.05}}, "agreement_between_methods": {"the_level_lies": {"in the gap's lower half": "HSE06, DD-r²SCAN, HISS and r²SCAN"}, "the_electron's_capture_is": {"inverted": "HSE06, DD-r²SCAN, HISS and r²SCAN"}, "the_hole's_capture_is": {"inverted": "HSE06, DD-r²SCAN, HISS and r²SCAN"}, "range_of_λ_among_the_hybrids_as_percent_of_its_mean": 41}, "atoms_in_HSE06": {"orbital_that_takes_the_carrier": "By Löwdin's projections at x = 0.5 and one k-point, which can make like atoms differ, it has 53% on Cu2 (mostly d) and 9% on O1 (mostly p), and 6% on the half of the atoms that is furthest from the defect.", "bonds_and_near_distances_that_change_most_Å_from_0_to_-1": ["O1–Cu5 2.977 → 2.232", "O1–Cu4 2.354 → 3.035", "O1–Cu2 1.912 → 2.191", "O2–H1 1.502 → 1.576", "Cu6–Cu1 2.400 → 2.346", "O3–Cu4 1.889 → 1.836"], "columns": "atom | place at x = 0, in Å from the defect's middle | move to x = 1, in Å | moments at x = 0 and 1, in μB | Bader charges likewise", "nearest_atoms": ["O1 | -0.44 0.15 -0.19 | 0.47 -0.21 -0.67 | 0.10 0.00 | -1.25 -1.28", "H1 | 0.44 -0.15 0.19 | 0.27 -0.06 -0.35 | 0.00 0.00 | 0.64 0.62", "O2 | 1.75 -0.49 0.84 | 0.08 0.02 0.07 | 0.01 0.00 | -1.18 -1.18", "Cu1 | 0.12 1.57 -1.27 | -0.07 0.18 0.19 | 0.01 0.00 | 0.29 0.27", "Cu2 | -1.76 -1.18 -0.54 | 0.05 -0.18 -0.05 | 0.62 0.00 | 1.06 0.65", "Cu4 | -1.84 0.87 1.56 | 0.14 0.00 -0.10 | 0.00 0.00 | 0.65 0.61", "O3 | -2.96 -0.20 0.48 | 0.18 0.01 -0.06 | 0.05 0.00 | -1.16 -1.16", "O4 | -0.70 -2.28 -1.59 | -0.02 -0.26 -0.09 | 0.04 0.00 | -1.16 -1.16", "Cu5 | 0.37 -1.23 -2.69 | -0.02 -0.10 0.03 | 0.00 0.00 | 0.61 0.65", "Cu6 | -1.65 3.19 -1.10 | -0.07 0.11 0.06 | 0.00 0.00 | 0.28 0.24", "Cu7 | -3.81 -3.24 -0.61 | -0.03 -0.06 -0.03 | 0.05 0.00 | 0.59 0.57"]}, "curves_in_HSE06": {"columns": "x | Q in u½Å | the cell's energy in eV above its own minimum, of H_i(0) | of H_i(-1). Brackets mark a point that the curve leaves out, as one charge's electrons are changing their state there or before it, and a dash one that wasn't obtained.", "points": ["-1.05 | -7.26 | 2.425 | (3.171)", "-0.83 | -5.73 | 1.453 | 1.906", "-0.59 | -4.05 | 0.638 | 1.078", "-0.36 | -2.46 | 0.208 | 0.601", "0.00 | 0.00 | 0.000 | 0.247", "0.12 | 0.87 | 0.017 | 0.199", "0.25 | 1.73 | 0.060 | 0.170", "0.38 | 2.60 | 0.111 | 0.149", "0.50 | 3.46 | 0.161 | 0.125", "0.62 | 4.33 | 0.202 | 0.092", "0.75 | 5.19 | 0.236 | 0.052", "0.88 | 6.06 | 0.273 | 0.016", "1.00 | 6.93 | 0.329 | 0.000", "1.36 | 9.39 | (0.283) | 0.236", "1.54 | 10.68 | – | 0.641", "1.75 | 12.14 | – | 1.438", "1.96 | 13.55 | – | 2.644"]}, "host_crystal": {"primitive_cell_Å": ["4.2470 0.0000 0.0000", "0.0000 4.2470 0.0000", "0.0000 0.0000 4.2470"], "supercell_matrix": [[-2, 1, 2], [2, -2, 1], [2, 1, 2]], "nearest_image_Å": 12.7, "means_over_directions_in_HSE06": {"optical_permittivity": 6.43, "static_permittivity": 7.32, "mean_longitudinal_optical_phonon_meV": 73}, "masses_of_one_band_and_valley_in_HSE06": {"electron": {"density_of_states": 0.86, "harmonic_mean": 0.86}, "hole": {"density_of_states": 1.9, "harmonic_mean": 0.49}}}, "notes_on_the_results": {"notes_with_values_in_HSE06_unless_they_name_another_method": ["This H_i(0) lies 0.61 eV above the lowest that was found at that charge, and so is metastable. The level between the two charges' lowest states is at 1.60 eV from the valence band's edge.", "In HSE06, DD-r²SCAN, HISS and r²SCAN an atom moves by over 0.6 Å, so one straight vibration describes the change only roughly.", "In HISS the bound on the electron's barrier holds only on this straight line. Two parabolas with the mean relaxation energy would cross at under half that height, so a bent path may be far lower.", "In r²SCAN the level stops moving along the line before it reaches the valence band. An excited state, which an extended curve may follow, or other motions could still take it there, so this doesn't show that holes are captured slowly.", "In r²SCAN the curves leave out one or more points at or between the minima, from where the energy or slope breaks from their trend, so barriers beyond that are less sure."]}, "run_times": ["HSE06 relaxation and search for lower electronic states in our DFT code, 4 runs (121 atoms): 26 to 41 s each on one H100.", "HSE06 in our DFT code: both charges' relaxations, the points of both curves, and the searches for lower electronic states (121 atoms): 228 s on one H100.", "HSE06 relaxation of the perfect supercell, and band edges in the primitive cell, in our DFT code (120 atoms): 11 s on one H100.", "HSE06 electron–phonon couplings with the band edges in our DFT code (121 atoms): 146 s on one H100.", "DD-r²SCAN in our DFT code: both charges' relaxations, the points of both curves, and the searches for lower electronic states (121 atoms): 278 s on one H100.", "DD-r²SCAN relaxation of the perfect supercell, and band edges in the primitive cell, in our DFT code (120 atoms): 13 s on one H100.", "HISS in our DFT code: both charges' relaxations, the points of both curves, and the searches for lower electronic states (121 atoms): 270 s on one H100.", "HISS relaxation of the perfect supercell, and band edges in the primitive cell, in our DFT code (120 atoms): 23 s on one H100.", "r²SCAN in our DFT code: both charges' relaxations, the points of both curves, and the searches for lower electronic states (121 atoms): 1,206 s on 32 vCPUs (AMD EPYC 9755).", "r²SCAN relaxation of the perfect supercell, and band edges in the primitive cell, in our DFT code (120 atoms): 19 s on 32 vCPUs (AMD EPYC)."]}